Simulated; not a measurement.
{"formula": "KNaReH9", "space_group": "Pnma", "property": "electronic permittivity and Born charges", "method": {"name": "HSE06 perturbation theory, with the ions held, on the structure from r²SCAN", "program": "dft", "known_error": "In our tests of HSE06 on 19 crystals without moments, the electronic permittivity was typically 2% from the measured one, and at worst 35% too low."}, "notes": ["The indices and the reflectance, at normal incidence, hold well below the gap and above the vibrations, and the polarisability is by Clausius and Mossotti's relation. A single permittivity is a mean over directions, and the single index and the reflectance follow from the mean electronic permittivity. The principal indices are listed lowest first, and the birefringence is their spread.", "Tensors have x along a and y in the plane of a and b, and a Born tensor is that of the atom at its site's listed position, with a row for each direction of the field. An element's sites are numbered in the structure's order.", "The structure's stability wasn't tested in HSE06.", "The values leave out spin–orbit coupling.", "The remaining notes are on the crystal's structure and ground state.", "The gap in r²SCAN is typically 20 to 30% too narrow, by our tests.", "With spin–orbit coupling a gap in r²SCAN is usually too narrow, so it needn't be nearer the real one than the gap without."], "structure": {"cell": {"a": 9.122, "b": 5.386, "c": 10.078}, "sites": [["K", "4c", 0.0313, 0.25, 0.1734], ["Na", "4c", 0.1337, 0.25, 0.5748], ["Re", "4c", 0.2698, 0.25, 0.8826], ["H", "4c", 0.088, 0.25, 0.8667], ["H", "4c", 0.3383, 0.25, 0.0372], ["H", "4c", 0.3752, 0.25, 0.7484], ["H", "8d", 0.0973, 0.5299, 0.394], ["H", "8d", 0.1909, 0.0212, 0.9737], ["H", "8d", 0.2172, 0.0283, 0.7732]], "relaxed_in": "r²SCAN", "starting_structure": "a calculated one from the Materials Project"}, "values": {"electronic_permittivity": 2.86, "refractive_index": 1.69, "principal_refractive_indices": [1.688, 1.69, 1.697], "birefringence": 0.009, "reflectance_below_the_gap": 0.066, "electronic_polarisability_Å3_per_formula_unit": 11.3, "electronic_permittivity_tensor": [[2.88, 0, 0], [0, 2.86, 0], [0, 0, 2.85]], "born_charges_e": [{"site": "K", "mean": 1.2, "tensor": [[1.24, 0, 0.04], [0, 1.24, 0], [0.03, 0, 1.12]]}, {"site": "Na", "mean": 1.1, "tensor": [[1.05, 0, -0.02], [0, 1.05, 0], [-0.04, 0, 1.19]]}, {"site": "Re", "mean": -1.41, "tensor": [[-1.55, 0, 0.03], [0, -1.17, 0], [-0.05, 0, -1.53]]}, {"site": "H1", "mean": -0.01, "tensor": [[-0.45, 0, -0.03], [0, 0.2, 0], [-0.08, 0, 0.23]]}, {"site": "H2", "mean": -0.06, "tensor": [[0.09, 0, -0.27], [0, 0.19, 0], [-0.28, 0, -0.45]]}, {"site": "H3", "mean": 0.02, "tensor": [[0.05, 0, 0.3], [0, 0.21, 0], [0.29, 0, -0.19]]}, {"site": "H4", "mean": -0.16, "tensor": [[-0.31, -0.42, 0.05], [-0.42, -0.29, 0.04], [0.05, 0.05, 0.13]]}, {"site": "H5", "mean": -0.14, "tensor": [[0.01, -0.25, 0.2], [-0.25, -0.32, 0.34], [0.2, 0.31, -0.11]]}, {"site": "H6", "mean": -0.13, "tensor": [[0.08, -0.16, -0.18], [-0.17, -0.25, -0.38], [-0.17, -0.37, -0.21]]}]}, "ground_state": {"method": "r²SCAN", "program": "dft", "energy_above_hull_meV_per_atom": 0, "magnetic_order": "none"}, "run_times": {"this_property": ["HSE06 single point (48 atoms, 8 k-points): 23 s on 16 vCPUs (Intel Xeon).", "HSE06 DFPT permittivity and Born charges with their ground state (48 atoms, 8 k-points, further k-points of its own for the field's response): 60 s on 16 vCPUs (AMD EPYC).", "Together these used 22 vCPU-minutes."]}}